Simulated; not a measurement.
{"formula": "Sr8ZnIn2", "space_group": "C2/m", "property": "electric field gradients and quadrupole couplings", "method": {"name": "r²SCAN", "program": "dft", "known_error": "These runs use the DFT code's usual PAW data, as the ground state did."}, "notes": ["The gradients are for atoms at rest. Vzz is the tensor's principal value of largest size. A coupling is the size of eQVzz/h, for the isotope's tabulated quadrupole moment Q (Stone, IAEA, INDC(NDS)-0833, 2021). A site's number counts its element's sites in the structure's order.", "Spin–orbit coupling is left out, which can move the gradients at and beside In. In our tests it moved some heavy elements' by next to nothing, and Bi's in Bi₂Se₃ by over half.", "The gradients are those of the magnetic state, whose order, uneven filling of the orbitals or slight distortion can give a site a gradient or an asymmetry that the structure's symmetry forbids. Where it makes a site's atoms differ, the largest is given. An NQR line leaves out the hyperfine field of that order, which would split it.", "The remaining notes are on the crystal's structure and ground state.", "r²SCAN can give a metal moments that are too large, or that the real one lacks, and can choose the wrong order."], "caution": "Some of these results are doubtful; see the notes after them.", "structure": {"cell": {"a": 20.481, "b": 5.778, "c": 8.008, "beta": 108.94}, "sites": [["Sr", "4i", 0.0968, 0, 0.4385], ["Sr", "4i", 0.1632, 0, 0.9574], ["Sr", "4i", 0.2941, 0, 0.6953], ["Sr", "4i", 0.4717, 0, 0.2087], ["Zn", "2a", 0, 0, 0], ["In", "4i", 0.3185, 0, 0.2974]], "relaxed_in": "r²SCAN", "starting_structure": "a calculated one from the Alexandria database"}, "values": {"sites": {"Sr1": {"Vzz_1e21_V_per_m2": 3.9, "asymmetry": 0.54, "isotope": "87Sr", "quadrupole_coupling_size_MHz": 28.8, "highest_NQR_line_MHz": 4.68}, "Sr2": {"Vzz_1e21_V_per_m2": -1.42, "asymmetry": 0.27, "isotope": "87Sr", "quadrupole_coupling_size_MHz": 10.5, "highest_NQR_line_MHz": 1.73}, "Sr3": {"Vzz_1e21_V_per_m2": 1.65, "asymmetry": 0.87, "isotope": "87Sr", "quadrupole_coupling_size_MHz": 12.1, "highest_NQR_line_MHz": 1.89}, "Sr4": {"Vzz_1e21_V_per_m2": 3.34, "asymmetry": 1.0, "isotope": "87Sr", "quadrupole_coupling_size_MHz": 24.6, "highest_NQR_line_MHz": 3.75}, "Zn": {"Vzz_1e21_V_per_m2": -0.81, "asymmetry": 0.98, "isotope": "67Zn", "quadrupole_coupling_size_MHz": 2.39, "highest_NQR_line_MHz": 0.635}, "In": {"Vzz_1e21_V_per_m2": -8.19, "asymmetry": 0.68, "Vzz_axis": "along b", "isotope": "115In", "quadrupole_coupling_size_MHz": 153, "highest_NQR_line_MHz": 24.5}}}, "ground_state": {"method": "r²SCAN", "program": "dft", "energy_above_hull_meV_per_atom": null, "magnetic_order": "antiferromagnetic", "kind_of_order_is_decided_in_this_method": false}, "notes_on_the_results": {"notes": ["At Sr1, Sr2, Sr3, Sr4 and Zn, a coarser mesh of k-points may change the gradient by up to a quarter, or by 0.04 × 10²¹ V/m² where it is small.", "Where the asymmetry is near 1, Vzz's sign and axis say little.", "The remaining notes are on the crystal's structure and ground state.", "The magnetic order is undecided, since the lowest states are too close to rank with confidence.", "We don't give the energy above the hull, which is in doubt."]}, "run_times": {"this_property": ["r²SCAN single point with electric field gradients (22 atoms, 224 k-points, spin-polarised): 2.4 min on 16 vCPUs (Intel Xeon).", "r²SCAN single point with electric field gradients on a coarser k-mesh as a check (22 atoms, 100 k-points, spin-polarised): 89 s on 16 vCPUs (Intel Xeon).", "Together these used 62 vCPU-minutes."]}}